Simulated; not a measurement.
{"title": "First ligand exchange, on β-Si₃N₄(0001) with 6.0 NH₂ and 6.0 NH per nm²: SiF₄ binds at N–H and loses F as HF", "sort": "first ligand exchange", "process": "Steps of this sort occur in a precursor's half-cycle of atomic layer deposition. These molecules and this surface are one of many combinations that were calculated for comparison, and need not be a working process.", "equation": "N–H* + SiF₄ → N–SiF₃* + HF", "notation": "A star marks what is bound to the surface.", "surface": "β-Si₃N₄(0001) with 6.0 NH₂ and 6.0 NH per nm²", "molecules": ["SiF₄, silicon tetrafluoride", "HF, hydrogen fluoride"], "series": [{"series": "on several surfaces: SiF₄ binds at X–H and loses F as HF", "what_changes": "the surface", "here": "β-Si₃N₄(0001) with 6.0 NH₂ and 6.0 NH per nm²"}, {"series": "on β-Si₃N₄(0001) with 6.0 NH₂ and 6.0 NH per nm²: MF₄ binds at N–H and loses F as HF", "what_changes": "the central atom M", "here": "Si"}, {"series": "on β-Si₃N₄(0001) with 6.0 NH₂ and 6.0 NH per nm²: SiL₄ binds at N–H and loses L as HL", "what_changes": "the ligand L", "here": "F"}], "method": {"slab": "The slab was cut from the bulk crystal, with five atomic planes. Its lowest layers are held at the bulk's places, and their cut bonds are capped with H. Its top was annealed with the learned potential PET-MAD-S 1.6, and r²SCAN+rVV10 then chose among several forms. The cell has r²SCAN+rVV10's own lattice constants. The crystal's own narrow channels run straight through the slab, to its held back. For this record DFT relaxed all but the 60 held atoms of the slab's 159 (Si₄₅N₆₉H₄₅), in a periodic cell of 13.16 by 13.16 Å at 120° (1.50 nm²) that is 25 Å high. Any DFT that went into making the slab beforehand, as for its lattice constants, was done in our DFT code, another plane-wave PAW code.", "dft": "Plane-wave PAW DFT in VASP 6.6.1, with a cutoff of 500 eV, the Γ point alone, Gaussian smearing of 0.01 eV and a dipole correction. Each gas is one molecule in a box, at the same cutoff. The PAW datasets are VASP's F_GW_new, H_GW, N_GW_new and Si, whose projectors are applied in real space on slabs. Structures were converged on r²SCAN+rVV10's own forces, to 0.03 eV/Å unless a doubt says otherwise, by our optimiser, in which a learned potential only chooses the next point. Each energy is then a single point from a fresh start, with its total moment held at a whole number. Where a closed shell on a slab had orbitals that polarise easily, or a narrow gap, a start with opposed moments was tried too, and a triplet if that won, if the gap was narrow or, in r²SCAN+rVV10, if one atom had filled and empty levels close together. A molecule with a small gap was tried at other total moments. Other methods began from r²SCAN+rVV10's moments, and on a slab kept an open shell's total. The lowest state is given, and that search can miss a lower one. The values in HSE06-D3(BJ), rev-vdW-DF2 and RPBE are such single points on r²SCAN+rVV10's structures, and not those methods' own minima or saddles. RPBE has no dispersion term, so can put a state that dispersion binds, as it does a large adsorbed molecule, far too high. The values on a finer k-mesh are single points on the same structures. Short launches in RPBE start each run, seed its spins, and print the charges of r²SCAN+rVV10's orbitals, which they then hold still. Their energies and forces, of which VASP can warn, aren't used.", "search": "Paths were searched with the potential PET-MAD (PET-MAD-S 1.6, learned from r²SCAN without spin), with D3(BJ) added. From 16 choices of reacting atoms it relaxed 224 poses with the bonds half made, tried to climb from 32 of them to saddles, and drove the bonds from 20 other starts, and found 43 paths, repeats included. The choices were of these sorts: at an NH₂ bonded to one Si, with that group's own hydrogen; at an NH₂ bonded to one Si, with the proton brought to an NH bonded to two Si; at an NH₂ bonded to one Si, with the proton brought to an NH₂ bonded to one Si; at an NH bonded to two Si, with that group's own hydrogen; at an NH bonded to two Si, with the proton brought to an NH₂ bonded to one Si; at an NH bonded to two Si, with the proton brought to an NH bonded to two Si. A second learned potential made 182 further searches for saddles and relaxed 200 poses of the adsorbed gas. 9 of the lowest paths were then tried in DFT. The record gives one that runs downhill from the gas if there is one, and otherwise the lowest, preferring those without side reactions. Each saddle has a negative curvature in DFT, and was followed down on both sides. A lower path, or another reaction altogether, may exist. Any barrier between the gas and the path's start wasn't searched for in DFT.", "clusters": "A value “on a cluster” is the slab's in HSE06-D3(BJ), plus the named method's less HSE06-D3(BJ)'s on H9F4N3Si3, which is cut from each structure around the reacting atoms, with H on its 5 cut bonds. A gas is its own cluster. Those runs are PySCF's, all-electron and scalar-relativistic (X2C), with density fitting and no counterpoise correction. The functionals are in x2c-TZVPPall with added diffuse functions, and the VV10 and rVV10 terms are evaluated on densities that were converged without them. CCSD(T) is on restricted Hartree–Fock orbitals in x2c-TZVPPall, with a frozen core, and without the empty natural orbitals that MP2 and HSE06 hardly fill. MP2 adds those orbitals and the step to x2c-QZVPPall with diffuse functions, without extrapolating. Whatever the cluster leaves out, such as most of a molecule's binding by dispersion, stays the hybrid's. As a test of the cut, the change from r²SCAN+rVV10 to HSE06-D3(BJ) in the barrier differs by 0.01 eV between cluster and slab, or 1% of that value. In six other cases, ωB97M-V's values on a cluster lay a mean 0.07 eV (6%) from its values on the whole slab in our DFT code, mostly binding more, and 0.19 eV (25%) for one adsorption.", "zero_point_terms": "They are harmonic, from the vibrations of 13 atoms at and around the reacting bonds, with all the others held. Each is for r²SCAN+rVV10's own states, and needn't suit a method whose value is between others. DFT's are from central differences of 0.03 Å, which soften the turning of an X–H, so that a free H₂'s or HF's reads up to about 200i cm⁻¹. "}, "known_errors": ["This sort of step missed our check against measurements. Against 4 measured apparent activation energies, of silanes with silica's OH and of water with Al–CH₃, with zero-point terms added, r²SCAN+rVV10 was off by 0.27 eV on average (31% of their mean size), and too low in 2. On the same structures the error was 0.26 eV (30%) in HSE06-D3(BJ), 0.28 eV (33%) in rev-vdW-DF2, 0.48 eV (56%) in RPBE. Of 5 differences over 0.3 eV between those cases, r²SCAN+rVV10 had the right sign in 3, and was off by 0.45 eV (55%) on average. One reference was measured in supercritical CO₂, and one is our slope through two measured rates. No barrier of a metal precursor, or on a nitride, was checked. As a rough test of energies, one molecule's ligand exchanges in r²SCAN+rVV10 released this share of a whole cycle's measured heat, which includes the film's condensation: 72% for Al₂O₃. These checks, and any counts of repeated searches, are from calculations in our DFT code, another code. On our DFT code's structures for 81 cases, VASP's barriers and energies differed from that code's by a mean 0.016 eV in r²SCAN+rVV10 (1.4% of their mean size), by 0.009 eV or less in HSE06-D3(BJ) and RPBE (under 1%), and by 0.031 eV in rev-vdW-DF2 (3%). In the 38 quickest of 64 cases that were repeated whole, r²SCAN+rVV10's values differed by a median 0.013 eV (1%). But three of those searches ended with another path or site, and had values up to fourfold, or 1.5 eV, apart.", "In 97 random steps of this kind, searched with one potential, a second search with twice the tries found a path more than 0.1 eV lower, or one with no barrier, in 16, where barriers averaged 0.9 eV. Three slower ones hadn't ended, and neither search can find a mechanism that wasn't among its routes.", "In our DFT code, a finer k-mesh moved barriers and reaction energies by under 0.01 eV on average (under 1%), and by 0.17 eV at most.", "Energies are electronic ones, extrapolated to no smearing, with no zero-point, thermal or entropy terms and no spin–orbit coupling. They hold for this slab and coverage, and the slab's size wasn't varied for this case."], "reacting_bonds": {"site_and_mechanism": "at an NH₂ bonded to one Si, with the proton brought to an NH₂ bonded to one Si (as the search began, since a pair that it drew together doesn't meet on the path)", "bonds_to_form": ["Si160–N134"], "bonds_to_break": ["N134–H137", "Si160–F161"], "pairs_that_the_search_drew_together": ["H137–F161", "H137–N143"]}, "outcome": "One saddle was found on the path.", "values": [{"quantity": "barrier", "definition": "The energy of the saddle less that of the path's start.", "eV": {"r²SCAN+rVV10": 1.1, "CCSD(T) on a cluster": 1.19, "HSE06-D3(BJ)": 1.08, "rev-vdW-DF2": 0.99, "RPBE": 0.93, "ωB97M-V on a cluster": 1.16, "r²SCAN+rVV10 on a finer k-mesh": 1.1}, "agreement": "The slab's 3 methods with dispersion span 0.11 eV, or 10% of r²SCAN+rVV10's value.", "zero_point_term_to_add_eV": {"r²SCAN+rVV10": -0.16}}, {"quantity": "saddle's energy from the gas", "definition": "The energy of the saddle less that of the reactants apart. It's negative where the saddle lies below the gas's level.", "eV": {"r²SCAN+rVV10": 0.27, "CCSD(T) on a cluster": 0.56, "HSE06-D3(BJ)": 0.31, "rev-vdW-DF2": 0.3, "RPBE": 1.08, "ωB97M-V on a cluster": 0.38, "r²SCAN+rVV10 on a finer k-mesh": 0.27}, "agreement": "The slab's 3 methods with dispersion agree on the sign, and span 0.04 eV, or 15% of r²SCAN+rVV10's value. RPBE, without dispersion, has the same sign as r²SCAN+rVV10.", "zero_point_term_to_add_eV": {"r²SCAN+rVV10": -0.06}}, {"quantity": "reverse barrier", "definition": "The energy of the saddle less that of the path's end.", "eV": {"r²SCAN+rVV10": 0.36, "CCSD(T) on a cluster": 0.48, "HSE06-D3(BJ)": 0.4, "rev-vdW-DF2": 0.31, "RPBE": 0.37, "ωB97M-V on a cluster": 0.38, "r²SCAN+rVV10 on a finer k-mesh": 0.36}, "agreement": "The slab's 3 methods with dispersion span 0.09 eV, or 25% of r²SCAN+rVV10's value.", "zero_point_term_to_add_eV": {"r²SCAN+rVV10": -0.05}}, {"quantity": "largest rise", "definition": "Each method's own largest rise from one state to a later one, between the reactants and the products, among the states that it calculated. In r²SCAN+rVV10 it's from the path's start to the saddle.", "eV": {"r²SCAN+rVV10": 1.1, "CCSD(T) on a cluster": 1.19, "HSE06-D3(BJ)": 1.08, "rev-vdW-DF2": 0.99, "RPBE": 1.08, "ωB97M-V on a cluster": 1.16, "r²SCAN+rVV10 on a finer k-mesh": 1.1}, "agreement": "The slab's 3 methods with dispersion span 0.11 eV, or 10% of r²SCAN+rVV10's value.", "zero_point_term_to_add_eV": {"r²SCAN+rVV10": -0.16}}, {"quantity": "adsorption energy", "definition": "The energy of the path's start less that of the reactants apart. It's negative where the gas binds. In that state N134–Si160 formed already, though none of the step's bonds has parted. Places near the reacting sites were searched, and DFT also began from the lowest pose of a separate search over the whole face.", "eV": {"r²SCAN+rVV10": -0.82, "CCSD(T) on a cluster": -0.63, "HSE06-D3(BJ)": -0.77, "rev-vdW-DF2": -0.69, "RPBE": 0.15, "ωB97M-V on a cluster": -0.78, "r²SCAN+rVV10 on a finer k-mesh": -0.83}, "agreement": "The slab's 3 methods with dispersion agree on the sign, and span 0.13 eV, or 16% of r²SCAN+rVV10's value. RPBE, without dispersion, has the opposite sign to r²SCAN+rVV10.", "zero_point_term_to_add_eV": {"r²SCAN+rVV10": 0.09}}, {"quantity": "reaction energy", "definition": "The energy of the products apart less that of the reactants apart. It's negative where the step releases energy. The surface after was relaxed from this path's end, and may not be in its lowest form.", "eV": {"r²SCAN+rVV10": 0.23, "CCSD(T) on a cluster": 0.19, "HSE06-D3(BJ)": 0.09, "rev-vdW-DF2": 0.2, "RPBE": 0.56, "ωB97M-V on a cluster": 0.13, "r²SCAN+rVV10 on a finer k-mesh": 0.23}, "agreement": "The slab's 3 methods with dispersion agree on the sign, and span 0.14 eV, or 61% of r²SCAN+rVV10's value. RPBE, without dispersion, has the same sign as r²SCAN+rVV10.", "zero_point_term_to_add_eV": {"r²SCAN+rVV10": -0.08}}, {"quantity": "reaction energy before anything leaves", "definition": "The energy of the path's end less that of the reactants apart.", "eV": {"r²SCAN+rVV10": -0.09, "CCSD(T) on a cluster": 0.08, "HSE06-D3(BJ)": -0.09, "rev-vdW-DF2": -0.02, "RPBE": 0.71, "ωB97M-V on a cluster": -0.01, "r²SCAN+rVV10 on a finer k-mesh": -0.09}, "agreement": "The slab's 3 methods with dispersion agree on the sign, and span 0.07 eV. RPBE, without dispersion, has the opposite sign to r²SCAN+rVV10. CCSD(T) on a cluster has the opposite sign to r²SCAN+rVV10.", "zero_point_term_to_add_eV": {"r²SCAN+rVV10": -0.01}}, {"quantity": "desorption energy of what leaves", "definition": "The energy of the products apart less that of the path's end. It includes the surface's relaxation afterwards, and no barrier to it was searched for.", "eV": {"r²SCAN+rVV10": 0.32, "CCSD(T) on a cluster": 0.11, "HSE06-D3(BJ)": 0.18, "rev-vdW-DF2": 0.22, "RPBE": -0.15, "ωB97M-V on a cluster": 0.13, "r²SCAN+rVV10 on a finer k-mesh": 0.33}, "agreement": "The slab's 3 methods with dispersion agree on the sign, and span 0.14 eV, or 44% of r²SCAN+rVV10's value. RPBE, without dispersion, has the opposite sign to r²SCAN+rVV10.", "zero_point_term_to_add_eV": {"r²SCAN+rVV10": -0.07}}], "rate_constants": {"about": "log₁₀ of rates in s⁻¹ over one saddle at one site, by harmonic transition-state theory. Each takes its method's energies, and r²SCAN+rVV10's quantum vibrations of the atoms that the zero-point terms cover, with those under 50 cm⁻¹ raised to that. The spread is that of the methods with dispersion. It isn't the whole error, since tunnelling, other paths, anharmonic motion and the other atoms' entropy are left out. None is given where a barrier is too low for the theory, or from a molecule that the method binds by under 3kT. They haven't been checked against measurements, and aren't rates of growth or etching.", "tables": [{"of": "From the gas over the saddle. It's for a free site and an ideal gas at 1 Torr, and holds while adsorbed molecules mostly desorb again. None is given where they would mostly fill the site.", "rates": [{"celsius": 100, "log10_per_second": {"r²SCAN+rVV10": -1.9, "CCSD(T) on a cluster": -5.8, "HSE06-D3(BJ)": -2.4, "rev-vdW-DF2": -2.3, "RPBE": -12.8, "ωB97M-V on a cluster": -3.4}, "spread_in_decades": 3.9}, {"celsius": 200, "log10_per_second": {"r²SCAN+rVV10": -1.2, "CCSD(T) on a cluster": -4.3, "HSE06-D3(BJ)": -1.6, "rev-vdW-DF2": -1.5, "RPBE": -9.9, "ωB97M-V on a cluster": -2.4}, "spread_in_decades": 3.1}, {"celsius": 300, "log10_per_second": {"r²SCAN+rVV10": -0.8, "CCSD(T) on a cluster": -3.3, "HSE06-D3(BJ)": -1.1, "rev-vdW-DF2": -1.0, "RPBE": -7.9, "ωB97M-V on a cluster": -1.7}, "spread_in_decades": 2.5}, {"celsius": 400, "log10_per_second": {"r²SCAN+rVV10": -0.4, "CCSD(T) on a cluster": -2.6, "HSE06-D3(BJ)": -0.7, "rev-vdW-DF2": -0.6, "RPBE": -6.5, "ωB97M-V on a cluster": -1.2}, "spread_in_decades": 2.2}]}, {"of": "From the path's start over the saddle. The molecule can desorb instead, so this doesn't rank gases by how readily they react.", "rates": [{"celsius": 100, "log10_per_second": {"r²SCAN+rVV10": 0.1, "CCSD(T) on a cluster": -1.0, "HSE06-D3(BJ)": 0.4, "rev-vdW-DF2": 1.6, "RPBE": null, "ωB97M-V on a cluster": -0.6}, "spread_in_decades": 2.6}, {"celsius": 200, "log10_per_second": {"r²SCAN+rVV10": 2.9, "CCSD(T) on a cluster": 2.0, "HSE06-D3(BJ)": 3.1, "rev-vdW-DF2": 4.1, "RPBE": null, "ωB97M-V on a cluster": 2.3}, "spread_in_decades": 2.1}, {"celsius": 300, "log10_per_second": {"r²SCAN+rVV10": 4.7, "CCSD(T) on a cluster": 3.9, "HSE06-D3(BJ)": 4.9, "rev-vdW-DF2": 5.7, "RPBE": null, "ωB97M-V on a cluster": 4.2}, "spread_in_decades": 1.8}, {"celsius": 400, "log10_per_second": {"r²SCAN+rVV10": 6.0, "CCSD(T) on a cluster": 5.3, "HSE06-D3(BJ)": 6.1, "rev-vdW-DF2": 6.8, "RPBE": null, "ωB97M-V on a cluster": 5.6}, "spread_in_decades": 1.5}]}, {"of": "Backwards from the path's end over the saddle. The molecule can desorb instead, so this doesn't rank gases by how readily they react.", "rates": [{"celsius": 100, "log10_per_second": {"r²SCAN+rVV10": 8.0, "CCSD(T) on a cluster": null, "HSE06-D3(BJ)": 7.5, "rev-vdW-DF2": 8.6, "RPBE": null, "ωB97M-V on a cluster": null}}, {"celsius": 200, "log10_per_second": {"r²SCAN+rVV10": 8.9, "CCSD(T) on a cluster": null, "HSE06-D3(BJ)": null, "rev-vdW-DF2": 9.4, "RPBE": null, "ωB97M-V on a cluster": null}}, {"celsius": 300, "log10_per_second": {"r²SCAN+rVV10": 9.4, "CCSD(T) on a cluster": null, "HSE06-D3(BJ)": null, "rev-vdW-DF2": null, "RPBE": null, "ωB97M-V on a cluster": null}}, {"celsius": 400, "log10_per_second": {"r²SCAN+rVV10": 9.9, "CCSD(T) on a cluster": null, "HSE06-D3(BJ)": null, "rev-vdW-DF2": null, "RPBE": null, "ωB97M-V on a cluster": null}}]}]}, "notes": ["A separate search over sites and conformers found no product of this equation alone that lies more than 0.05 eV below this path's.", "HSE06-D3(BJ)'s exact exchange is on VASP's coarser grid (PRECFOCK = Fast). "], "states": {"about": "All of these are r²SCAN+rVV10's, unless a key names another method. An atom's number is its place in the cell, and a bonded neighbour is any atom within about 1.3 times the sum of the covalent radii, which at a saddle can be a mere contact. Energies count from the surface before the step, with any arriving gas far away. An imaginary wavenumber is from DFT's curvature along a direction that the optimiser's model gave, so its size is roughly a lower limit. Stiff vibrations are the harmonic ones above 1300 cm⁻¹, of the atoms around the reacting bonds alone. A slab's gap and edges are those of the whole thin slab at its k-points, surface states and underside included, so they aren't the material's own. Where a molecule has no bound empty level, its LUMO is a state of its box. The dipole is the whole cell's, and is positive where its positive end is on top. Bader's charges are from VASP's smooth valence density, in basins that critic2 found, and in tests lay up to 0.23 e from those of our DFT code (about 6% of Si's, and 10% of H's). ", "in_order": [{"state": "the surface before the step", "is": "a minimum", "lengths_Å": {"N134–H137": 1.01, "H137–N143": 3.9}, "stiff_vibrations_per_cm": [1524, 1529, 3501, 3502, 3602, 3603], "bonded_neighbours_Å": {"N134": "H140 1.01, H137 1.01, Si86 1.73", "H137": "N134 1.01", "N143": "H149 1.01, H147 1.01, Si89 1.73"}, "bader_charges_e": {"N134": -1.67, "H137": 0.43, "N143": -1.67}, "gap_eV": {"r²SCAN+rVV10": 3.7, "HSE06-D3(BJ)": 4.14}, "band_edges_from_the_vacuum_eV": {"r²SCAN+rVV10": {"highest_filled": -4.24, "lowest_empty": -0.54}, "HSE06-D3(BJ)": {"highest_filled": -4.86, "lowest_empty": -0.72}}, "dipole_e_Å": 0.75}, {"state": "the arriving gas", "is": "a molecule of SiF₄", "lengths_Å": {"Si160–F161": 1.56}, "bonded_neighbours_Å": {"Si160": "F164 1.56, F161 1.56, F163 1.56, F162 1.56", "F161": "Si160 1.56"}, "bader_charges_e": {"Si160": 3.3, "F161": -0.82}, "homo_lumo_gap_eV": {"r²SCAN+rVV10": 10.53, "HSE06-D3(BJ)": 11.53}}, {"state": "the path's start", "is": "a minimum", "energy_eV": -0.82, "lengths_Å": {"Si160–N134": 1.87, "N134–H137": 1.02, "Si160–F161": 1.67, "H137–F161": 2.2, "H137–N143": 4.26}, "stiff_vibrations_per_cm": [1544, 1546, 3387, 3475, 3498, 3600], "bonded_neighbours_Å": {"N134": "H137 1.02, H140 1.02, Si86 1.83, Si160 1.87", "H137": "N134 1.02", "N143": "H149 1.01, H147 1.01, Si89 1.71", "Si160": "F164 1.59, F162 1.62, F163 1.66, F161 1.67, N134 1.87", "F161": "Si160 1.67"}, "bader_charges_e": {"N134": -1.74, "H137": 0.48, "N143": -1.69, "Si160": 3.27, "F161": -0.86, "sum over the atoms from the gas": -0.13}, "gap_eV": {"r²SCAN+rVV10": 4.25, "HSE06-D3(BJ)": 4.83}, "dipole_e_Å": -0.2}, {"state": "the saddle", "is": "a saddle", "energy_eV": 0.27, "lengths_Å": {"Si160–N134": 1.74, "N134–H137": 1.18, "Si160–F161": 2.34, "H137–F161": 1.26, "H137–N143": 3.78}, "angles_deg": {"H137–N134–Si160": 86, "F161–Si160–N134": 68}, "imaginary_wavenumber_per_cm": 475, "stiff_vibrations_per_cm": [1449, 1543, 1857, 3051, 3493, 3589], "bonded_neighbours_Å": {"N134": "H140 1.04, H137 1.18, Si160 1.74, Si86 1.80", "H137": "N134 1.18, F161 1.26", "N143": "H149 1.01, H147 1.01, Si89 1.72", "Si160": "F164 1.57, F162 1.58, F163 1.59, N134 1.74", "F161": "H137 1.26"}, "bader_charges_e": {"N134": -1.95, "H137": 0.6, "N143": -1.67, "Si160": 3.24, "F161": -0.79}, "gap_eV": {"r²SCAN+rVV10": 4.17, "HSE06-D3(BJ)": 4.73}, "dipole_e_Å": 0.04}, {"state": "the path's end", "is": "a minimum", "energy_eV": -0.09, "lengths_Å": {"Si160–N134": 1.69, "N134–H137": 1.61, "Si160–F161": 3.18, "H137–F161": 0.98, "H137–N143": 4.24}, "stiff_vibrations_per_cm": [1533, 2809, 3139, 3511, 3609], "bonded_neighbours_Å": {"N134": "H140 1.04, Si160 1.69, Si86 1.78", "H137": "F161 0.98", "N143": "H149 1.01, H147 1.01, Si89 1.72", "Si160": "F164 1.57, F162 1.58, F163 1.58, N134 1.69", "F161": "H137 0.98"}, "bader_charges_e": {"N134": -2.02, "H137": 0.72, "N143": -1.68, "Si160": 3.24, "F161": -0.81}, "gap_eV": {"r²SCAN+rVV10": 4.09, "HSE06-D3(BJ)": 4.64}, "dipole_e_Å": 0.17}, {"state": "the surface after the step", "is": "a minimum", "lengths_Å": {"Si160–N134": 1.66}, "stiff_vibrations_per_cm": [1539, 3245, 3505, 3599], "bonded_neighbours_Å": {"N134": "H140 1.03, Si160 1.66, Si86 1.74", "N143": "H149 1.01, H147 1.01, Si89 1.72", "Si160": "F164 1.58, F163 1.58, F162 1.59, N134 1.66"}, "bader_charges_e": {"N134": -2.07, "N143": -1.66, "Si160": 3.24}, "gap_eV": {"r²SCAN+rVV10": 4.0, "HSE06-D3(BJ)": 4.5}, "band_edges_from_the_vacuum_eV": {"r²SCAN+rVV10": {"highest_filled": -4.83, "lowest_empty": -0.83}, "HSE06-D3(BJ)": {"highest_filled": -5.44, "lowest_empty": -0.94}}, "dipole_e_Å": 0.27}, {"state": "the leaving gas", "is": "a molecule of HF", "lengths_Å": {"H137–F161": 0.92}, "stiff_vibrations_per_cm": [4052], "bonded_neighbours_Å": {"H137": "F161 0.92", "F161": "H137 0.92"}, "bader_charges_e": {"H137": 0.75, "F161": -0.75}, "homo_lumo_gap_eV": {"r²SCAN+rVV10": 9.72, "HSE06-D3(BJ)": 10.72}}]}, "structures": {"about": "Positions in Å of the reacting groups and the atoms that hold them, with the vacuum along +z. The slab is periodic in its plane, so two bonded atoms may be printed a cell apart. The minima and saddles are r²SCAN+rVV10's.", "the path's start": "Si86 1.54 9.85 12.94; Si89 3.91 11.65 13.03; N134 2.03 8.89 14.42; H137 2.96 8.51 14.26; H140 1.41 8.07 14.43; N143 4.33 12.54 14.43; H147 3.89 12.21 15.28; H149 5.31 12.75 14.58; Si160 2.05 9.77 16.06; F161 3.70 9.83 15.86; F162 2.05 11.34 16.45; F163 0.40 9.78 15.93; F164 2.10 8.74 17.27", "the saddle": "Si86 1.53 9.85 12.95; Si89 3.92 11.64 13.03; N134 1.97 8.90 14.42; H137 3.12 8.95 14.72; H140 1.74 7.91 14.20; N143 4.33 12.51 14.44; H147 3.93 12.11 15.28; H149 5.32 12.71 14.58; Si160 1.65 9.43 16.05; F161 3.95 9.26 15.61; F162 2.09 10.90 16.41; F163 0.07 9.54 16.16; F164 2.00 8.36 17.14", "the path's end": "Si86 1.53 9.84 12.98; Si89 3.91 11.63 13.03; N134 1.90 8.88 14.44; H137 3.39 8.38 14.79; H140 1.63 7.91 14.21; N143 4.34 12.50 14.45; H147 3.90 12.18 15.30; H149 5.31 12.73 14.59; Si160 1.50 9.40 15.99; F161 4.25 8.06 15.13; F162 2.42 10.60 16.45; F163 0.02 9.93 16.16; F164 1.67 8.23 17.03"}, "run_times": ["search for the step's paths with the learned potential PET-MAD and D3(BJ) (164 atoms): 9,169 s on 16 vCPUs (AMD EPYC).", "first guesses at the step's saddles with the learned potential PET-MAD and D3(BJ) (164 atoms): 971 s on 16 vCPUs (AMD EPYC).", "searches for saddles and their ends with a learned potential, and not DFT, 3 runs (164 atoms): 22 to 474 s each on one shared H100.", "relaxations with a learned potential, and not DFT, 2 runs (162 to 164 atoms): 24 to 38 s each on one shared H100.", "checks of the proposed structures with the learned potential PET-MAD and D3(BJ), 2 runs (164 atoms): 74 to 524 s each on 8 vCPUs (AMD EPYC).", "search for the lowest product with the learned potential PET-MAD and D3(BJ) (164 atoms): 878 s on 16 vCPUs (AMD EPYC).", "single points of a molecule or a capped cluster in HSE06-D3(BJ), ωB97M-V, r²SCAN+rVV10, in a triple-zeta basis, in PySCF, 7 runs (2 to 19 atoms): 10 to 162 s each on 8 vCPUs (AMD EPYC, Intel Xeon).", "CCSD(T) of a molecule or a capped cluster in a triple-zeta basis, with MP2 in a quadruple-zeta one, in PySCF, 3 runs (2 to 14 atoms): 8 to 69 s each on 8 vCPUs (AMD EPYC, Intel Xeon).", "CCSD(T) of a molecule or a capped cluster in a triple-zeta basis, with MP2 in a quadruple-zeta one, in PySCF, 4 runs (17 to 19 atoms): 722 to 1,500 s each on 16 vCPUs (AMD EPYC, Intel Xeon)."]}